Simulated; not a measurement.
{"formula": "Na4LiNi5O10", "space_group": "C2/m", "property": "altermagnetism and spin splitting", "method": {"name": "r²SCAN+U (U = 2.4 eV on Ni)", "program": "dft", "known_error": "Its classing of a given order agreed with a second analysis for all 137 antiferromagnets in our tests, so it is as sure as the calculated order and structure."}, "notes": ["The remaining notes are on the crystal's structure and ground state.", "In our tests on oxides, the gap in r²SCAN with a U missed measured ones by 0.5 eV on average, and was about as often too wide as too narrow.", "r²SCAN+U can choose the wrong magnetic order, or give one to a crystal that really has none."], "structure": {"cell": {"a": 22.324, "b": 2.823, "c": 6.119, "beta": 95.9}, "sites": [["Na", "4i", 0.1994, 0, 0.5971], ["Na", "4i", 0.4013, 0, 0.2013], ["Li", "2a", 0, 0, 0], ["Ni", "2c", 0, 0, 0.5], ["Ni", "4i", 0.1994, 0, 0.0972], ["Ni", "4i", 0.4026, 0, 0.7056], ["O", "4i", 0.0959, 0, 0.5016], ["O", "4i", 0.098, 0, 0.0882], ["O", "4i", 0.297, 0, 0.1075], ["O", "4i", 0.3045, 0, 0.6987], ["O", "4i", 0.4973, 0, 0.7123]], "relaxed_in": "r²SCAN+U (U = 2.4 eV on Ni)", "starting_structure": "a calculated one from the Alexandria database"}, "values": {"is_altermagnet": false, "largest_spin_moment_within_a_sphere_μB": 1.02}, "ground_state": {"method": "r²SCAN+U", "program": "dft", "energy_above_hull_meV_per_atom": 13, "magnetic_order": "antiferromagnetic"}, "notes_on_the_results": {"notes": ["In the calculated order, spins are parallel out to 2.82 Å, and opposed in all of the Ni1–Ni3 pairs at 2.98 Å and in all of the Ni2–Ni2 pairs at 3.01 Å. An element's sites are numbered as they come in the structure. The real crystal's pattern can be another.", "It isn't an altermagnet, since a translation takes one spin's atoms to the other's, which makes the two spins' bands the same at every k-point. None of the orders that were searched is one."]}}